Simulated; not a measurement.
{"material": "amorphous Hf₃₇La₃₇Ti₂₆ oxide", "family": "amorphous high-κ oxides", "design": {"base": "Hf", "second": "Ti", "second_percent": 26, "third": "La", "third_percent": 37, "fourth": null, "fourth_percent": 0, "nitrogen": 0}, "nominal_atomic_percent": {"Hf": 13.14, "La": 13.14, "O": 64.48, "Ti": 9.24}, "method": "One cell of this glass, which learned potentials quenched from the melt and DFT then relaxed. One cell's values scatter about the glass's. Springs kept the hot anions from pairing. So fast a quench leaves more disorder than a real glass has, and the composition may really crystallise or unmix. VASP then calculated the cells in r²SCAN+rVV10 at one k-point, without spin. A cell counts as relaxed if no force is over 0.15 eV/Å. A learned potential proposes how the ions follow a strain or a field, and directions in which it slides are pinned. That can leave one cell's modulus a fifth too high. The moduli are Voigt's averages, an upper bound. Neighbours are counted within 1.32 times the cation's usual distance to its three nearest anions, and their means are over the cations. The mean bond length averages each kind of bond's median. The formation energy is from the elements' crystals and molecules, whose runs had their own cutoff and k-meshes, with no correction. The electrons' responses are plain r²SCAN's. The spectrum is of independent electrons on a finer mesh, with the empty bands raised by HSE06's shift. Tauc's line is fitted where α is 30,000 to 200,000 per cm, and no gap is given where it ends well below the cells' lowest transitions. The index is at 633 nm, from ε∞ in a finite field, with that spectrum's dispersion.", "check_against_measurements": {"summary": "Against measurements on dense films and bulk glasses of oxides and oxynitrides, this method's mean error, and its root-mean-square error in a change, were: density 1% low and 5% (45 cases); Young's modulus 18% low and 21% (29 cases); index 1% high and 3% (34 cases); dielectric constant κ 3% low and 37% (76 cases); Tauc gap 13% low and 23% (31 cases, and 1 with no value). Over amorphous materials of all sorts, they were 1% high and 2% for 50 bond lengths, and 1% high and 13% for 53 coordination numbers. No formation energy or thermal conductivity was compared.", "properties": {"density": {"bar": "met", "least_change_taken_as_resolved": "12%"}, "Young's modulus": {"bar": "missed, with an error in a change of 21% (23% among films), against a bar of 11% and 64% for predicting no change", "least_change_taken_as_resolved": "26%"}, "refractive index": {"bar": "missed, with an error in a change of 4.1% among films, against a bar of 3.5% and 19% for predicting no change", "least_change_taken_as_resolved": "7%"}, "dielectric constant κ": {"bar": "missed, with an error in a change of 37% (45% among films), against a bar of 15% and 90% for predicting no change", "least_change_taken_as_resolved": "57%"}, "Tauc gap": {"bar": "missed, with an error in a change of 23%, against a bar of 9% and 39% for predicting no change", "least_change_taken_as_resolved": "26%"}, "mean bond length": {"bar": "missed, with an error in a change of 2.7% among films, against a bar of 2% and 22% for predicting no change", "least_change_taken_as_resolved": "4%"}, "mean coordination number": {"bar": "missed, with an error in a change of 13% (15% among films), against a bar of 10% and 69% for predicting no change", "least_change_taken_as_resolved": "17%"}}}, "known_limit": "In the comparison with measurements, five of nine films with much La or Zr had a calculated κ of 1.6 to 1.8 times the measured one, though two of LaLuO₃ had a third too little. So a rise in κ that comes from adding either may not be real.", "atoms_in_the_cell": {"Hf": 13, "La": 12, "O": 62, "Ti": 9}, "density_g_per_cm3": 6.664, "youngs_modulus_gpa": 97.92, "mean_coordination": 6.441, "mean_bond_length_angstrom": 2.245, "formation_energy_ev_per_atom": -3.649, "static_dielectric_constant": 20.129, "refractive_index": 2.091, "tauc_gap_ev": 4.783, "bulk_modulus_gpa": 100.221, "shear_modulus_gpa": 36.615, "electronic_dielectric_constant": 4.224, "hse06_gap_between_levels_at_gamma_ev": 4.896, "failures": [], "structure_from_the_learned_potential": {"cubic_cell_side_angstrom": 11.069, "positions_angstrom": {"Hf": [[5.192, 7.494, 7.472], [3.528, 2.891, 4.142], [4.649, 9.05, 4.113], [7.646, 5.058, 8.187], [3.948, 3.803, 7.253], [1.836, 8.047, 9.534], [6.061, 2.829, 10.172], [7.294, 10.07, 6.367], [7.294, 8.946, 1.431], [8.184, 0.242, 9.48], [8.407, 8.139, 9.495], [2.637, 0.191, 5.411], [7.454, 2.229, 6.97]], "La": [[3.978, 5.889, 1.573], [6.92, 6.305, 4.597], [1.345, 8.139, 2.277], [9.929, 2.914, 10.567], [7.827, 5.621, 1.171], [0.054, 2.944, 6.753], [2.406, 6.786, 5.716], [11.069, 10.408, 7.66], [4.178, 10.985, 8.647], [6.934, 0.658, 3.379], [3.768, 0.327, 1.557], [10.972, 0.529, 3.22]], "O": [[7.858, 1.84, 10.631], [5.688, 9.882, 2.311], [5.944, 5.179, 2.813], [3.281, 7.382, 10.921], [3.301, 4.489, 5.328], [6.754, 9.058, 4.717], [2.652, 9.266, 4.922], [0.631, 0.77, 5.643], [9.085, 6.329, 8.699], [2.244, 1.431, 3.624], [10.113, 0.003, 9.978], [9.089, 1.603, 3.902], [8.99, 1.083, 7.633], [8.927, 5.229, 3.39], [11.057, 5.607, 6.501], [8.922, 3.679, 7.612], [0.75, 6.517, 4.054], [5.546, 4.335, 0.388], [7.556, 4.335, 10.023], [10.734, 9.163, 3.477], [1.362, 3.946, 10.659], [6.448, 1.171, 8.567], [0.566, 1.882, 9.06], [3.803, 8.394, 8.743], [5.493, 9.53, 7.124], [5.481, 1.823, 0.846], [7.481, 9.805, 10.625], [0.639, 7.609, 0.12], [10.458, 3.785, 4.691], [3.699, 1.998, 6.08], [5.841, 7.491, 0.798], [7.865, 7.603, 2.836], [10.338, 8.41, 8.787], [3.723, 3.647, 2.297], [9.226, 7.189, 5.089], [2.062, 3.625, 7.864], [4.361, 11.021, 4.183], [4.106, 2.725, 9.182], [8.593, 7.635, 0.303], [5.396, 2.412, 3.699], [1.611, 5.776, 1.646], [7.572, 3.572, 5.295], [2.498, 1.184, 10.699], [1.47, 9.969, 9.663], [4.729, 7.42, 5.44], [2.42, 10.864, 7.334], [4.016, 5.812, 7.578], [6.342, 7.532, 9.237], [8.15, 9.662, 8.138], [3.65, 7.883, 2.846], [6.825, 0.803, 5.74], [7.59, 3.129, 2.303], [9.14, 9.947, 5.472], [1.451, 10.451, 1.376], [10.963, 1.48, 0.964], [4.565, 9.973, 10.787], [6.853, 6.418, 6.923], [8.497, 10.138, 2.571], [6.109, 3.667, 7.756], [10.07, 5.006, 0.519], [0.873, 6.082, 9.242], [1.263, 7.91, 7.468]], "Ti": [[10.356, 5.754, 4.664], [5.681, 3.383, 2.094], [10.857, 6.738, 7.989], [4.872, 8.233, 10.469], [0.635, 5.694, 0.175], [2.126, 2.757, 9.597], [0.811, 0.259, 10.922], [8.701, 3.396, 3.901], [9.055, 8.829, 4.017]]}}, "structure_relaxed_by_dft": {"cubic_cell_side_angstrom": 11.047, "positions_angstrom": {"Hf": [[5.197, 7.498, 7.482], [3.479, 2.901, 4.134], [4.657, 9.03, 4.081], [7.641, 5.036, 8.176], [3.941, 3.812, 7.246], [1.799, 8.045, 9.494], [6.056, 2.818, 10.164], [7.314, 10.085, 6.369], [7.285, 8.922, 1.432], [8.159, 0.231, 9.456], [8.431, 8.114, 9.485], [2.63, 0.193, 5.375], [7.429, 2.231, 6.955]], "La": [[3.953, 5.85, 1.519], [6.905, 6.273, 4.607], [1.359, 8.12, 2.258], [9.906, 2.902, 10.526], [7.807, 5.601, 1.187], [0.073, 2.913, 6.724], [2.439, 6.79, 5.649], [11.004, 10.385, 7.614], [4.123, 10.956, 8.648], [6.878, 0.669, 3.356], [3.726, 0.376, 1.569], [10.914, 0.505, 3.195]], "O": [[7.842, 1.837, 10.609], [5.648, 9.824, 2.317], [5.889, 5.171, 2.823], [3.24, 7.397, 10.902], [3.302, 4.507, 5.317], [6.771, 9.073, 4.723], [2.639, 9.262, 4.829], [0.62, 0.777, 5.616], [9.08, 6.338, 8.611], [2.236, 1.398, 3.589], [10.089, 0.018, 9.95], [9.045, 1.595, 3.916], [8.939, 1.022, 7.574], [8.92, 5.212, 3.369], [0.031, 5.557, 6.465], [8.925, 3.629, 7.648], [0.752, 6.501, 4.026], [5.532, 4.325, 0.398], [7.54, 4.337, 10.016], [10.692, 9.13, 3.446], [1.387, 3.956, 10.648], [6.428, 1.169, 8.559], [0.563, 1.883, 9.042], [3.776, 8.388, 8.72], [5.525, 9.532, 7.155], [5.47, 1.812, 0.859], [7.487, 9.784, 10.613], [0.613, 7.596, 0.115], [10.454, 3.762, 4.664], [3.654, 2.008, 6.068], [5.822, 7.478, 0.8], [7.844, 7.589, 2.851], [10.39, 8.377, 8.818], [3.683, 3.606, 2.275], [9.222, 7.154, 5.098], [2.053, 3.629, 7.851], [4.395, 11.017, 4.199], [4.099, 2.739, 9.167], [8.569, 7.612, 0.32], [5.353, 2.445, 3.728], [1.59, 5.764, 1.644], [7.575, 3.616, 5.315], [2.501, 1.188, 10.672], [1.485, 9.973, 9.632], [4.756, 7.448, 5.45], [2.401, 10.805, 7.286], [4.005, 5.814, 7.565], [6.347, 7.525, 9.238], [8.179, 9.613, 8.128], [3.645, 7.752, 2.903], [6.814, 0.826, 5.706], [7.552, 3.12, 2.319], [9.175, 9.889, 5.512], [1.456, 10.431, 1.365], [10.939, 1.475, 0.962], [4.557, 9.963, 10.78], [6.833, 6.396, 6.919], [8.466, 10.13, 2.574], [6.089, 3.665, 7.738], [10.036, 4.988, 0.494], [0.879, 6.066, 9.209], [1.266, 7.888, 7.413]], "Ti": [[10.353, 5.728, 4.653], [5.653, 3.389, 2.113], [10.863, 6.712, 7.93], [4.849, 8.222, 10.459], [0.622, 5.689, 0.167], [2.124, 2.768, 9.571], [0.814, 0.263, 10.887], [8.684, 3.392, 3.903], [9.025, 8.803, 4.031]]}}, "run_times": ["melt and quench on the learned potential PET-MAD-S 1.6 (with VASP's single points, to correct its pressure), 6 runs (96 to 101 atoms): 7,061 to 16,540 s each on 4 vCPUs (AMD EPYC).", "r²SCAN+rVV10 relaxation in VASP, 6 runs (96 to 101 atoms): 492 to 1,978 s each on 16 vCPUs (AMD EPYC, Intel Xeon).", "r²SCAN response to a field in VASP, 4 runs (96 to 101 atoms): 2,241 to 3,707 s each on 16 vCPUs (AMD EPYC).", "r²SCAN+rVV10 force constants in VASP, 4 runs (96 to 101 atoms): 1,373 to 2,384 s each on 16 vCPUs (AMD EPYC, Intel Xeon).", "r²SCAN+rVV10 elastic constants in VASP, 6 runs (96 to 101 atoms): 1,889 to 9,159 s each on 16 vCPUs (AMD EPYC).", "HSE06 levels in VASP, 4 runs (96 to 101 atoms): 380 to 582 s each on 16 vCPUs (AMD EPYC).", "r²SCAN optical spectrum in VASP, 4 runs (96 to 101 atoms): 851 to 1,407 s each on 16 vCPUs (AMD EPYC, Intel Xeon)."]}